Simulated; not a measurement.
{"material": "RuAl(110) on ThO₂(111) (fluorite structure)", "family": "metal films on oxides and halides", "design": {"metal": "RuAl(110)", "substrate": "ThO2(111)"}, "interface": "RuAl(110) on ThO₂(111) (fluorite structure)", "metal_structure": "caesium chloride", "model": "A clean film on a clean face, at 0 K. It is strained to a common cell with at least six of its atoms to a layer, and never to a smaller one or a multiple of that, even where the two lattices match, so it usually meets the face at many different sites. The work of adhesion is the work to part them, or twice the metal's surface energy if that is less. The contact angle follows from it by the Young–Dupré equation.", "method": "r²SCAN+rVV10 with PAW at 450 eV, in the DFT code. The learned potential PET-MAD searched for the face's reconstruction and the film's placing, and DFT relaxed the lowest that it found, with the ceramic's lower half held and the film's outer layers rigid. There is no dipole correction. Each material's crystal and surface energy, and an insulator's band edges, were calculated once beforehand, and aren't among this design's timed runs.", "check_against_measurements": {"summary": "The work of adhesion was compared with published wetting, mostly read at second hand (Harding 1970, Ogino 1973, Li 1992, Gladkikh 2015, and others). Nearly all is of liquid drops, whose works were divided by 0.78, the median ratio of the liquids' measured tensions to the calculated surface energies. On 46 pairs, changes were 0.73 J/m² off, against 0.84 for predicting none, but changes of substrate alone were no better than predicting none, and Fe, Co and Ni on silica came out about 1 J/m² too low. So the least change is supported only for a change of metal. A single contact angle, fitted to all pairs, does better, at 0.60. Pairs that reacted in the laboratory were left out, though some are allowed here, such as Ti on MgO. The angle was not scored, and the height and the barrier are unchecked. Three pairs that were found later, on Y₂O₃ and BaTiO₃, were missed by 0.4 to 0.6 J/m², and leave those figures nearly as they are. Only 16 of the listed crystals were compared, so the rest are unchecked, as are films of Sb, Bi and compounds.", "properties": {"work of adhesion": {"bar": "missed, with an error in a change of 0.73 J/m² where at most 0.45 was allowed, and 73% of signs right where 80% were needed", "least_change_taken_as_resolved": "0.8 J/m²"}}, "failed": {"a work of adhesion's change between two substrates": "an error in a change of 0.68 J/m², against a bar of 0.45 and 0.60 for predicting no change"}}, "known_limit": "The work to part is the strained film's, while the metal's surface energy is the unstrained one. The contact angle, the cap on the work of adhesion and any interface energy therefore mix the two, and may be biased where the strain changes the film's area by over 5%, as it does in this cell. The size of that bias wasn't calculated.", "warnings": ["The film is perfectly ordered, and none of its elements is let gather at a face. Its contact angle is only formal."], "work_of_adhesion_J_per_m2": 1.38, "work_to_part_J_per_m2": 1.38, "work_to_part_before_sides_relax_J_per_m2": 1.96, "work_to_part_by_PET_MAD_J_per_m2": 1.09, "given_back_as_sides_relax_J_per_m2": {"film": 0.23, "ceramic": 0.34}, "contact_angle_degrees": 119, "metal_surface_energy_J_per_m2": 2.7, "ceramic_surface_energy_mean_of_both_faces_J_per_m2": 1.17, "first_layer_above_highest_ceramic_atom_angstrom": 1.66, "first_layer_to_nearest_ceramic_atom": {"Al–O": {"least_angstrom": 1.89, "mean_angstrom": 2.51, "film_atoms": 8, "film_atoms_near_the_least": 4, "near_means_within_angstrom": 0.35}, "Al–Th": {"least_angstrom": 3.13, "mean_angstrom": 3.3, "film_atoms": 8, "film_atoms_near_the_least": 7, "near_means_within_angstrom": 0.35}, "Ru–O": {"least_angstrom": 2.2, "mean_angstrom": 2.41, "film_atoms": 8, "film_atoms_near_the_least": 7, "near_means_within_angstrom": 0.35}, "Ru–Th": {"least_angstrom": 2.88, "mean_angstrom": 3.15, "film_atoms": 8, "film_atoms_near_the_least": 6, "near_means_within_angstrom": 0.35}}, "in_the_top_angstrom_of_a_cell_of_the_bare_face": "1 O and 1 Th", "area_angstrom2": 108.1, "film_principal_strains": [0.0671, 0.0105], "angle_as_laid_between_film_shortest_in_plane_bond_and_face_shortest_repeat_degrees": 8.9, "k_mesh": [3, 3, 1], "electron_barrier_with_HSE06_edges_eV": 2.25, "ceramic_HSE06_gap_on_its_mesh_eV": 6.26, "barrier_range_over_the_middle_atoms_eV": 0.42, "barrier_definition": "The bulk's HSE06 conduction edge, lined up on the electrostatic potential at the slab's middle atoms, less the slab's r²SCAN+rVV10 Fermi level. The range is the span of those atoms' line-ups. That span is between single sites of a thin, relaxed slab, and isn't the mean's error. In 173 test designs the innermost atoms alone moved the mean by at most about 0.25 eV.", "bulk_HSE06_and_r2SCAN_edges_seconds_on_16_CPUs": 8, "crystals": ["RuAl is indexed in Pm-3m, with a = 2.977 Å, as DFT relaxed it. It started from the Crystallography Open Database's entry 1527371, which PET-MAD relaxed first."], "structure_relaxed_by_PET_MAD": {"cell_angstrom": [[7.901, 6.842, 0.0], [-7.901, 6.842, 0.0], [0.0, 0.0, 27.216]], "elements": ["O", "O", "O", "O", "O", "O", "O", "O", "Th", "Th", "Th", "Th", "Th", "Th", "Th", "Th", "O", "O", "O", "O", "O", "O", "O", "O", "O", "O", "O", "O", "O", "O", "O", "O", "Th", "Th", "Th", "Th", "Th", "Th", "Th", "Th", "O", "O", "O", "O", "O", "O", "O", "O", "O", "O", "O", "O", "O", "O", "O", "O", "Th", "Th", "Th", "Th", "Th", "Th", "Th", "Th", "O", "O", "O", "O", "O", "O", "O", "O", "Al", "Al", "Al", "Al", "Al", "Al", "Al", "Al", "Ru", "Ru", "Ru", "Ru", "Ru", "Ru", "Ru", "Ru", "Al", "Al", "Al", "Al", "Al", "Al", "Al", "Al", "Ru", "Ru", "Ru", "Ru", "Ru", "Ru", "Ru", "Ru", "Al", "Al", "Al", "Al", "Al", "Al", "Al", "Al", "Ru", "Ru", "Ru", "Ru", "Ru", "Ru", "Ru", "Ru", "Al", "Al", "Al", "Al", "Al", "Al", "Al", "Al", "Ru", "Ru", "Ru", "Ru", "Ru", "Ru", "Ru", "Ru"], "positions_angstrom": [[-0.001, 9.124, 5.5], [-5.927, 5.703, 5.5], [1.974, 5.703, 5.5], [3.949, 9.124, 5.5], [-1.977, 5.703, 5.5], [-3.952, 9.124, 5.5], [5.924, 5.703, 5.5], [-0.001, 2.282, 5.5], [-1.977, 7.984, 6.263], [-0.002, 11.405, 6.263], [-0.002, 4.563, 6.263], [1.973, 7.984, 6.263], [-3.953, 4.563, 6.263], [-5.928, 7.984, 6.263], [3.948, 4.563, 6.263], [5.924, 7.984, 6.263], [-3.952, 6.842, 7.082], [-1.977, 10.264, 7.082], [-1.977, 3.421, 7.082], [-0.001, 6.842, 7.082], [1.974, 10.264, 7.082], [7.9, 6.842, 7.082], [1.974, 3.421, 7.082], [3.949, 6.842, 7.082], [-1.975, 7.982, 8.637], [-0.0, 11.404, 8.637], [-0.0, 4.561, 8.637], [1.975, 7.982, 8.637], [-3.951, 4.561, 8.637], [-5.926, 7.982, 8.637], [3.95, 4.561, 8.637], [5.926, 7.982, 8.637], [-3.95, 6.842, 9.46], [-1.975, 10.264, 9.46], [-1.975, 3.421, 9.46], [0.0, 6.842, 9.46], [1.975, 10.264, 9.46], [0.0, 0.0, 9.46], [1.975, 3.421, 9.46], [3.95, 6.842, 9.46], [-0.025, 9.162, 10.283], [-5.888, 5.688, 10.309], [1.942, 5.694, 10.279], [3.932, 9.128, 10.292], [-1.969, 5.695, 10.27], [-3.946, 9.122, 10.288], [5.895, 5.697, 10.28], [0.035, 2.274, 10.293], [-3.912, 6.899, 11.931], [-2.002, 10.243, 11.982], [-1.972, 3.365, 11.813], [0.012, 6.942, 11.883], [1.925, 10.227, 11.907], [-7.906, 6.768, 11.816], [2.079, 3.449, 11.958], [3.871, 6.842, 11.876], [-0.029, 9.173, 12.729], [-5.879, 5.698, 12.697], [1.924, 5.711, 12.737], [3.968, 9.12, 12.701], [-1.948, 5.646, 12.664], [-3.986, 9.095, 12.879], [5.906, 5.749, 12.676], [-0.005, 2.253, 12.69], [-1.909, 7.885, 13.771], [0.03, 11.528, 13.672], [-0.013, 4.58, 13.283], [1.882, 7.974, 13.751], [-3.873, 4.51, 13.303], [-6.028, 7.924, 13.33], [4.018, 4.715, 13.776], [5.909, 7.952, 13.3], [-0.066, 12.289, 15.428], [6.849, 9.662, 15.7], [3.955, 8.832, 15.794], [2.944, 13.064, 15.744], [1.929, 17.298, 15.674], [5.937, 13.885, 15.494], [-3.082, 11.267, 15.501], [1.042, 7.852, 15.514], [-1.062, 9.572, 15.482], [-1.974, 14.106, 15.366], [3.002, 6.224, 15.46], [1.895, 10.434, 15.595], [1.144, 14.809, 15.362], [4.728, 11.347, 15.338], [3.915, 15.634, 15.679], [7.852, 12.028, 15.361], [0.42, 10.031, 17.563], [-0.518, 14.339, 17.498], [-3.438, 13.488, 17.529], [3.418, 10.938, 17.57], [2.398, 15.168, 17.608], [6.394, 11.785, 17.501], [5.445, 16.063, 17.609], [9.343, 12.612, 17.502], [-1.498, 11.798, 17.462], [5.417, 9.255, 17.665], [2.414, 8.309, 17.585], [1.397, 12.61, 17.574], [0.454, 16.887, 17.631], [4.457, 13.471, 17.594], [3.44, 17.797, 17.571], [7.379, 14.282, 17.503], [-0.032, 12.196, 19.611], [6.882, 9.63, 19.611], [3.919, 8.775, 19.611], [2.931, 13.052, 19.611], [1.944, 17.328, 19.611], [5.894, 13.907, 19.611], [-2.995, 11.341, 19.611], [0.956, 7.92, 19.611], [-1.019, 9.63, 19.611], [-2.007, 13.907, 19.611], [2.931, 6.209, 19.611], [1.944, 10.486, 19.611], [0.956, 14.762, 19.611], [4.906, 11.341, 19.611], [3.919, 15.618, 19.611], [7.869, 12.196, 19.611], [0.462, 10.058, 21.716], [-0.526, 14.334, 21.716], [-3.488, 13.479, 21.716], [3.425, 10.913, 21.716], [2.437, 15.19, 21.716], [6.388, 11.769, 21.716], [5.4, 16.045, 21.716], [9.351, 12.624, 21.716], [-1.513, 11.769, 21.716], [5.4, 9.203, 21.716], [2.437, 8.347, 21.716], [1.45, 12.624, 21.716], [0.462, 16.9, 21.716], [4.413, 13.479, 21.716], [3.425, 17.756, 21.716], [7.376, 14.334, 21.716]]}, "structure_relaxed_by_DFT": {"cell_angstrom": [[7.901, 6.842, 0.0], [-7.901, 6.842, 0.0], [0.0, 0.0, 27.216]], "elements": ["O", "O", "O", "O", "O", "O", "O", "O", "Th", "Th", "Th", "Th", "Th", "Th", "Th", "Th", "O", "O", "O", "O", "O", "O", "O", "O", "O", "O", "O", "O", "O", "O", "O", "O", "Th", "Th", "Th", "Th", "Th", "Th", "Th", "Th", "O", "O", "O", "O", "O", "O", "O", "O", "O", "O", "O", "O", "O", "O", "O", "O", "Th", "Th", "Th", "Th", "Th", "Th", "Th", "Th", "O", "O", "O", "O", "O", "O", "O", "O", "Al", "Al", "Al", "Al", "Al", "Al", "Al", "Al", "Ru", "Ru", "Ru", "Ru", "Ru", "Ru", "Ru", "Ru", "Al", "Al", "Al", "Al", "Al", "Al", "Al", "Al", "Ru", "Ru", "Ru", "Ru", "Ru", "Ru", "Ru", "Ru", "Al", "Al", "Al", "Al", "Al", "Al", "Al", "Al", "Ru", "Ru", "Ru", "Ru", "Ru", "Ru", "Ru", "Ru", "Al", "Al", "Al", "Al", "Al", "Al", "Al", "Al", "Ru", "Ru", "Ru", "Ru", "Ru", "Ru", "Ru", "Ru"], "positions_angstrom": [[-0.001, 9.124, 5.5], [-5.927, 5.703, 5.5], [1.974, 5.703, 5.5], [3.949, 9.124, 5.5], [-1.977, 5.703, 5.5], [-3.952, 9.124, 5.5], [5.924, 5.703, 5.5], [-0.001, 2.282, 5.5], [-1.977, 7.984, 6.263], [-0.002, 11.405, 6.263], [-0.002, 4.563, 6.263], [1.973, 7.984, 6.263], [-3.953, 4.563, 6.263], [-5.928, 7.984, 6.263], [3.948, 4.563, 6.263], [5.924, 7.984, 6.263], [-3.952, 6.842, 7.082], [-1.977, 10.264, 7.082], [-1.977, 3.421, 7.082], [-0.001, 6.842, 7.082], [1.974, 10.264, 7.082], [7.9, 6.842, 7.082], [1.974, 3.421, 7.082], [3.949, 6.842, 7.082], [-1.975, 7.982, 8.637], [-0.0, 11.404, 8.637], [-0.0, 4.561, 8.637], [1.975, 7.982, 8.637], [-3.951, 4.561, 8.637], [-5.926, 7.982, 8.637], [3.95, 4.561, 8.637], [5.926, 7.982, 8.637], [-3.95, 6.842, 9.46], [-1.975, 10.264, 9.46], [-1.975, 3.421, 9.46], [0.0, 6.842, 9.46], [1.975, 10.264, 9.46], [0.0, 0.0, 9.46], [1.975, 3.421, 9.46], [3.95, 6.842, 9.46], [-0.019, 9.155, 10.276], [-5.882, 5.691, 10.294], [1.949, 5.692, 10.267], [3.931, 9.121, 10.288], [-1.968, 5.697, 10.249], [-3.937, 9.125, 10.29], [5.899, 5.7, 10.271], [0.036, 2.263, 10.286], [-3.89, 6.9, 11.912], [-1.98, 10.268, 11.965], [-1.969, 3.381, 11.802], [0.009, 6.933, 11.853], [1.921, 10.236, 11.901], [-7.904, 6.704, 11.834], [2.094, 3.454, 11.94], [3.882, 6.821, 11.867], [-0.011, 9.138, 12.705], [-5.871, 5.7, 12.682], [1.933, 5.704, 12.696], [3.974, 9.123, 12.673], [-1.942, 5.658, 12.626], [-3.979, 9.09, 12.829], [5.908, 5.738, 12.658], [-0.008, 2.264, 12.666], [-1.875, 7.884, 13.779], [0.138, 11.455, 13.866], [0.003, 4.579, 13.24], [1.848, 7.964, 13.732], [-3.864, 4.531, 13.265], [-6.005, 7.935, 13.286], [4.018, 4.746, 13.807], [5.912, 7.949, 13.226], [-0.102, 12.458, 15.453], [6.831, 9.684, 15.706], [3.861, 8.88, 15.789], [2.893, 13.014, 15.75], [1.944, 17.315, 15.704], [5.957, 13.838, 15.491], [-3.091, 11.244, 15.512], [0.991, 7.79, 15.5], [-1.089, 9.565, 15.43], [-2.032, 14.19, 15.339], [3.014, 6.238, 15.452], [1.746, 10.468, 15.533], [1.14, 14.853, 15.378], [4.726, 11.305, 15.349], [3.904, 15.587, 15.69], [7.87, 12.043, 15.355], [0.392, 10.036, 17.567], [-0.539, 14.378, 17.498], [-3.47, 13.51, 17.524], [3.359, 10.924, 17.55], [2.37, 15.192, 17.615], [6.36, 11.788, 17.494], [5.435, 16.085, 17.604], [9.326, 12.641, 17.501], [-1.52, 11.81, 17.436], [5.379, 9.252, 17.647], [2.366, 8.325, 17.563], [1.368, 12.614, 17.576], [0.434, 16.913, 17.622], [4.422, 13.486, 17.571], [3.428, 17.815, 17.57], [7.345, 14.297, 17.51], [-0.059, 12.208, 19.599], [6.854, 9.642, 19.599], [3.892, 8.786, 19.599], [2.904, 13.063, 19.599], [1.916, 17.339, 19.599], [5.867, 13.918, 19.599], [-3.022, 11.352, 19.599], [0.929, 7.931, 19.599], [-1.047, 9.642, 19.599], [-2.034, 13.918, 19.599], [2.904, 6.22, 19.599], [1.916, 10.497, 19.599], [0.928, 14.774, 19.599], [4.879, 11.352, 19.599], [3.891, 15.629, 19.599], [7.842, 12.208, 19.599], [0.435, 10.069, 21.704], [-0.553, 14.346, 21.704], [-3.516, 13.49, 21.704], [3.398, 10.925, 21.704], [2.41, 15.201, 21.704], [6.36, 11.78, 21.704], [5.373, 16.056, 21.704], [9.323, 12.635, 21.704], [-1.541, 11.78, 21.704], [5.373, 9.214, 21.704], [2.41, 8.359, 21.704], [1.422, 12.635, 21.704], [0.435, 16.912, 21.704], [4.385, 13.49, 21.704], [3.398, 17.767, 21.704], [7.348, 14.346, 21.704]]}, "notes_on_the_results": {"warnings": ["The ceramic's top, from which the height is taken, is at its highest O, and 0.45 Å above the bare face's. Of the atoms in its outer 1 Å, 4 of 8 O have risen by 0.31 to 0.45 Å, 1 of 8 Th has risen by 0.17 Å and 4 of 8 O have sunk by 0.13 to 0.19 Å. The rest have kept their heights within 0.1 Å."]}, "run_times": ["search of a film's placings with PET-MAD (136 atoms): 102 s on 16 vCPUs (AMD EPYC).", "r²SCAN+rVV10 relaxation of a slab, 5 runs (64 to 136 atoms): 54 to 1,205 s each on 16 vCPUs (Intel Xeon).", "r²SCAN+rVV10 levels of a slab (136 atoms): 152 s on 16 vCPUs (Intel Xeon)."]}